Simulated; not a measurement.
{"formula": "CaIn2Te4", "space_group": "I4/m", "property": "Bader charges", "method": {"name": "r²SCAN+rVV10, with Bader's analysis of the density", "program": "our DFT code", "known_error": "In our tests on over 100 crystals, our DFT code's and VASP's mean charges of an element differed by 0.01 e in the median, and by about 0.3 e at most, in perchlorates, where our DFT code's match a calculation with all the electrons."}, "notes": ["A Bader charge is not an oxidation state: in a salt it's usually smaller, and in an alloy it also counts how the atoms share the space.", "Our own script averages the atoms' charges, and gives any maximum of the density on a bond between two like atoms of a non-metal or metalloid to those atoms.", "The values leave out spin–orbit coupling.", "The remaining notes are on the crystal's structure and ground state.", "The gap in r²SCAN+rVV10 is typically 20 to 30% too narrow, by our tests.", "With spin–orbit coupling a gap in r²SCAN+rVV10 is usually too narrow, so it needn't be nearer the real one than the gap without."], "structure": {"cell": {"a": 8.396, "c": 7.19}, "sites": [["Ca", "2a", 0, 0, 0], ["In", "4d", 0, 0.5, 0.25], ["Te", "8h", 0.1898, 0.3246, 0]], "relaxed_in": "r²SCAN+rVV10", "starting_structure": "a calculated one from the Alexandria database"}, "values": {"mean_charges_e": {"Ca": 1.53, "In": 0.83, "Te": -0.8}, "mean_basin_volumes_Å3": {"Ca": 18.1, "In": 22.0, "Te": 47.3}}, "ground_state": {"method": "r²SCAN+rVV10", "program": "our DFT code", "energy_above_hull_meV_per_atom": 92, "magnetic_order": "none"}, "notes_on_the_results": {"notes": ["The remaining notes are on the crystal's structure and ground state.", "Another structure of this formula, one built by analogy with a form of SrIn₂Te₄, in space group Cccm, lies 59 meV per atom below the crystal."]}, "run_times": {"this_property": ["Our DFT code, r²SCAN+rVV10 single point with Bader charges (7 atoms, 192 k-points): 47 s on 4 vCPUs (Intel Xeon)."]}}